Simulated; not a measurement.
{"formula": "NdCuOSe", "space_group": "P4/nmm", "property": "orbital make-up of the electronic states", "method": {"name": "r²SCAN, with Löwdin's projections of the states", "program": "our DFT code", "known_error": "In our tests on 61 crystals, our DFT code and VASP agreed within 0.05 eV on a centre and 1 point on a share nine times in ten, but another choice of orbitals often changes a share by 10 to 60% of itself, and typically moves a centre by 0.1 eV, or by 0.3 for an early metal's d and 0.7 for a metal's p."}, "notes": ["Our DFT code projects the states on free atoms' orbitals, made orthogonal by Löwdin's method, and our own script averages over energy, so counts and shares are approximate.", "A shell's centre is the mean energy of the middle 80% of its filled states, over all its element's atoms, and its marks are the means around their 10% and 90% points. Its count includes its share of the bonds, so a formally empty shell has one too.", "What a shell has below the lowest energy that is counted, as in the 2s bands of N, O and F, is left out, so its count can be short.", "Energies are from the valence-band top, and states are counted down to −12 eV. A shell may have gaps between its marks, so its centre is a mean and needn't be a level. Weight in a distant band can pull a mark far out, and the centre too.", "The shares of the highest filled and the lowest empty state are means over any states that are degenerate with them. Those within 0.3 eV can differ, since a flatter band nearby can outweigh that state.", "The d shell of Nd is wide enough to take in part of the neighbours' states, so its weight in the filled states can be too high.", "These states are calculated without spin–orbit coupling, which would split Se 4p.", "The remaining notes are on the crystal's structure and ground state.", "Nd is calculated as trivalent, with its 4f electrons held in the core, so their moment and levels are left out. Its PAW file is pslibrary's, regenerated with an added f projector that was set by agreement with VASP.", "r²SCAN puts Cu's and Ag's filled d levels too high, so such a compound's gap is typically 0.6 to 1.1 eV too narrow, and can close."], "caution": "Some of these results are doubtful; see the notes after them.", "values": {"filled_shells": {"Nd 5d": {"electrons_per_atom": 1.4, "centre_eV": -4.15, "lower_mark_eV": -5.3, "upper_mark_eV": -2.0}, "Cu 3d": {"electrons_per_atom": 9.8, "centre_eV": -2.08, "lower_mark_eV": -3.7, "upper_mark_eV": -0.9}, "O 2p": {"electrons_per_atom": 4.8, "centre_eV": -3.73, "lower_mark_eV": -4.8, "upper_mark_eV": -2.7}, "Se 4p": {"electrons_per_atom": 4.9, "centre_eV": -3.64, "lower_mark_eV": -5.6, "upper_mark_eV": -0.7}}, "shares_within_0.3_eV_of_the_valence_band_top_percent": {"Se 4p": 48, "Cu 3d": 44, "Nd 5d": 3, "O 2p": 3, "the rest": 2}, "shares_within_0.3_eV_of_the_conduction_band_bottom_percent": {"Se 4p": 17, "Nd 5d": 9, "O 2p": 1, "the rest": 73}, "shares_of_the_highest_filled_state_percent": {"Se 4p": 52, "Cu 3d": 41, "O 2p": 4, "Nd 5d": 2, "the rest": 1}, "shares_of_the_lowest_empty_state_percent": {"Se 4p": 14, "Nd 5d": 6, "the rest": 80}}, "structure": {"origin_choice": 2, "cell": {"a": 3.997, "c": 8.78}, "sites": [["Nd", "2c", 0.25, 0.25, 0.3628], ["Cu", "2a", 0.75, 0.25, 0], ["O", "2b", 0.75, 0.25, 0.5], ["Se", "2c", 0.25, 0.25, 0.8279]], "relaxed_in": "r²SCAN", "starting_structure": "a calculated one, made by putting other elements into a structure from the Materials Project or the Crystallography Open Database and relaxing it with the learned potential PET-OMat"}, "ground_state": {"method": "r²SCAN", "program": "our DFT code", "energy_above_hull_meV_per_atom": 0, "magnetic_order_without_4f_moments": "none"}, "notes_on_the_results": {"notes": ["The rest of the states lies in shells that aren't named, such as most elements' outer s, or in no orbital, as between the atoms. At the conduction-band bottom it is so large that the named shells are a poor description. Most metals' empty p shells aren't projected on, so their neighbours' counts and shares take in part of that weight."]}, "run_times": {"this_property": ["Our DFT code, r²SCAN single point with density of states (8 atoms, 147 k-points, 1,372-point k-mesh for the density of states): 15 s on 16 vCPUs (Intel Xeon)."]}}